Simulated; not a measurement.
{"formula": "C24H8", "space_group": "Cmc2_1", "property": "spin–orbit splittings at the band edges", "method": {"name": "r²SCAN with spin–orbit coupling", "program": "dft", "known_error": "In our tests on 11 semiconductors with no atom heavier than tellurium, r²SCAN's split-off energies were typically 5% under the measured ones (in Carrier and Wei, arXiv:cond-mat/0403409), while its gaps are usually too narrow, and its spin splittings have had only one test against measurement (Sakano et al., arXiv:1205.3005)."}, "notes": ["The bands, and so the gap, were made self-consistent with spin–orbit coupling, with no atom moved.", "Coordinates of k are in the reciprocal axes of the conventional cell."], "caution": "The crystal's structure or ground state is in some doubt; see the notes after the results.", "structure": {"cell": {"a": 20.834, "b": 8.041, "c": 9.441}, "sites": [["C", "8b", 0.0327, 0.1206, 0], ["C", "8b", 0.0327, 0.3557, 0.4885], ["C", "8b", 0.0712, 0.1202, 0.1201], ["C", "8b", 0.071, 0.462, 0.4091], ["C", "8b", 0.1081, 0.118, 0.2212], ["C", "8b", 0.1077, 0.4494, 0.8413], ["C", "8b", 0.1492, 0.1123, 0.3299], ["C", "8b", 0.149, 0.3512, 0.7721], ["C", "8b", 0.1884, 0.2621, 0.7127], ["C", "8b", 0.188, 0.1043, 0.427], ["C", "8b", 0.2364, 0.1606, 0.6581], ["C", "8b", 0.2361, 0.0876, 0.5279], ["H", "8b", 0.0572, 0.1193, 0.8984], ["H", "8b", 0.0575, 0.266, 0.5551], ["H", "8b", 0.2225, 0.3619, 0.2263], ["H", "8b", 0.2229, 0.4895, -0.0003]], "relaxed_in": "r²SCAN+rVV10", "starting_structure": "a measured one from the Crystallography Open Database"}, "values": {"r²SCAN_gap_without_the_coupling_eV": 1.13, "r²SCAN_gap_with_the_coupling_eV": 1.13, "valence_top_at": "near k = (0.96, 0.37, 0.42)", "conduction_bottom_at": "near k = (0, 0.5, 0.25)", "valence_spin_splitting_meV": 0, "conduction_spin_splitting_meV": 0}, "ground_state": {"method": "r²SCAN+rVV10", "program": "dft", "energy_above_hull_meV_per_atom": 692, "magnetic_order": "none"}, "notes_on_the_results": {"notes": ["Without the coupling, neither edge is a threefold level that lies clear of the other bands, so no split-off energy is given.", "Spins at the valence edge: the band's two branches lie within 1 meV of each other. The edge lies 0.178 Å⁻¹ from the zone-boundary point k = (0.5, 0.5, 0.5), where time reversal makes them meet, and 17 meV higher than the band there. That is more than the splitting, so the edge has been moved by something else, and no linear coefficient describes it.", "Spins at the conduction edge: the band's two branches lie within 1 meV of each other. The edge is a valley away from the k-points at which time reversal makes them meet, so it has no linear coefficient.", "The remaining notes are on the crystal's structure and ground state.", "Another structure of this formula, one from the Materials Project in space group P2_1/m, whose strongest bonds, judged by their lengths, form chains, lies 563 meV per atom below the crystal.", "In our tests on crystals of molecules, so narrow a gap in r²SCAN+rVV10 was typically 25 to 40% narrower than HSE06's, which may itself be too narrow."]}, "run_times": {"this_property": ["r²SCAN single point, 2 runs (64 atoms): 13 s (48 k-points) and 15 s (3×3×3 k-mesh) on 16 vCPUs.", "r²SCAN single point with band energies, 3 runs (64 atoms, 3×3×3 k-mesh): from 24 s (bands at 26 k-points) to 38 s (bands at 33 k-points) on 16 vCPUs (Intel Xeon), summing to 92 s.", "r²SCAN+SOC single point with band energies (64 atoms, 3×3×3 k-mesh, with a search for the band edges over many further k-points): 2.6 min on 16 vCPUs (Intel Xeon).", "Together these used 74 vCPU-minutes."]}}